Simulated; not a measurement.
{"formula": "AlPaVO6", "space_group": "P312", "property": "band gap", "method": {"name": "HSE06, without phonons or spin–orbit coupling, but for the values that name the coupling", "program": "dft", "known_error": "In our tests on seven magnetic oxides of Ti or V, HSE06's gap was 0.9 to 2.2 eV wider than the measured one."}, "notes": ["Excitations within a partly filled d shell can absorb light far below this gap.", "That is with the moments along c, and is only an estimate, since a magnet's band edges may be other states in the two methods.", "The remaining notes are on the crystal's structure and ground state.", "Few compounds of Pa have been made, so a missing competing phase is likelier than usual.", "r²SCAN can choose the wrong magnetic order, or give one to a crystal that really has none."], "caution": "The crystal's structure or ground state is in some doubt; see the notes after the results.", "structure": {"cell": {"a": 4.945, "c": 4.759}, "sites": [["Al", "1a", 0, 0, 0], ["Pa", "1d", "1/3", "2/3", 0.5], ["V", "1e", "2/3", "1/3", 0], ["O", "6l", 0.3289, 0.0207, 0.2215]], "relaxed_in": "r²SCAN", "starting_structure": "a calculated one from the Alexandria database"}, "values": {"band_gap_eV": 2.75, "gap_type": null, "least_direct_gap_eV": null, "band_gap_with_spin_orbit_eV": 2.75, "sizes_of_the_largest_moments_within_atomic_spheres_μB": {"V": 0.78}}, "ground_state": {"method": "r²SCAN", "program": "dft", "energy_above_hull_meV_per_atom": 26, "band_gap_eV": 0.63, "band_gap_with_spin_orbit_eV": 0.63, "magnetic_order": "ferromagnetic", "kind_of_order_is_decided_in_this_method": false}, "notes_on_the_results": {"notes": ["Whether the gap is direct is left open, since the calculated cell, of 36 atoms, is nearly 4 copies of a smaller one, whose bands it folds together.", "Spin–orbit coupling doesn't change the gap in r²SCAN on this structure, and so is taken not to change HSE06's.", "The coupling changes the ground state's gap by at most a third, and on average narrows its direct gaps by under a third of the least one, so the bands are taken not to be inverted by it.", "The remaining notes are on the crystal's structure and ground state.", "A distortion to a lower symmetry strains the crystal by up to 0.7% and shifts atoms by up to 0.08 Å, which is averaged out in the structure that is given."]}, "run_times": {"this_property": ["HSE06 single point with band energies (36 atoms, 30 k-points, bands at 4 k-points, spin-polarised): 18 min on 16 vCPUs (Intel Xeon)."]}}